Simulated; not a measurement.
{"material": "amorphous SiO₂/largely crystalline HfO₂ with an oxide layer of 50% Ag and 50% Lu, at 10.9×10¹⁴ cations/cm²", "family": "thinner and thicker dipole layers between amorphous silica and largely crystalline hafnia", "design": {"dopant": "Lu", "codopant": "Ag", "share": 50, "cations": 12}, "added_cations_1e14_per_cm2": {"Ag": 5.44, "Lu": 5.44}, "method": "Learned potentials made this structure. NEP89 quenched the two films, and PET-MAD relaxed them, and then, with every mass set to 25 u, melted the middle of the stack at 5000 K, held it at 3200 K for 4.5 ps, cooled it to 1400 K in 9 ps and then to 100 K, and relaxed it. r²SCAN at 500 eV (PAW, Γ point, dipole correction) then relaxed it for up to 12 steps, towards 0.12 eV/Å. Atoms tagged 0 stayed where the potentials put them, and those tagged 2 moved as one body. The undoped stacks' and crystalline oxides' values were calculated beforehand in the DFT code, with the same PAW files. A threshold shift is the vacuum step of a blank, which is the same stack with a layer of HfO₂, less this stack's. The blank's layer has as many cations as this one. What HSE06 adds to the blank is taken from a blank with eight. No cell was tested for whether bonds still join the silica to the hafnia.", "check_against_measurements": "At this dose the method failed its check. With La, Al and Y, mean shifts from the blank were 0.37 V off, where predicting no shift gives 0.29, though the three came out in the measured order. From the stack with no layer, which wasn't the check's zero, they were 0.20 V off. The measured values were interpolated or scaled from other doses, and the other elements and quantities are unchecked at this one. No measured shift was compared for Ag. No measured shift was compared for Lu.", "limits": "There is no silicon channel, gate metal or fixed charge, and the layer was put at the interface by hand. The potentials have no explicit long-range electrostatics. PET-MAD's energies favour large dipoles more than r²SCAN's do, so it probably exaggerates differences between layers. The slab's free faces can set its gap. The melt's height is fixed by an assumed volume for each oxide, which the added thickness mostly repeats.", "note": "This is one small glass. Its step scatters from glass to glass by 0.6 to 1.2 V, depending on the layer, so only the mean of many is a prediction. A state's shares are as the DFT code divides it among the atoms, and another division would give other shares.", "zero_of_the_shifts": "The blank only adds HfO₂ to HfO₂, which should shift nothing, yet its vacuum step lies 0.41 ± 0.05 V from that of the stack with no layer, for an unknown cause. So the zero of these shifts is unsure by about that much, and those from the blank were mostly more negative than the measured ones.", "threshold_shift_of_all_cells_V": {"mean": -1.001, "standard_error": 0.092, "cells": 122, "mean_from_the_stack_with_no_layer": -0.573}, "r2SCAN": {"vacuum_step_hafnia_less_silica_eV": -0.214, "slab_gap_eV": 2.817, "highest_filled_state_shares": {"Si": 0.0, "O": 0.94, "Hf": 0.05, "Ag": 0.0, "Lu": 0.01}, "lowest_empty_state_shares": {"Si": 0.04, "O": 0.47, "Hf": 0.02, "Ag": 0.37, "Lu": 0.09}, "threshold_shift_V": -1.757, "largest_force_left_eV_per_angstrom": 0.246, "dopants": {"Ag": {"effective_coordination_number": 2.77, "oxygen_bond_angstrom": 2.239, "share_of_its_oxygens_on_Si": 0.6, "share_of_its_oxygens_on_Hf": 0.4}, "Lu": {"effective_coordination_number": 4.66, "oxygen_bond_angstrom": 2.15, "share_of_its_oxygens_on_Si": 0.5, "share_of_its_oxygens_on_Hf": 0.54}}, "Si_O_Si_bridges": 38, "oxygens_on_one_Si": 20, "O_O_bonds": 0}, "structure_from_the_learned_potentials": {"cell_angstrom": [10.5, 10.5, 30.0], "elements": "Si O Si O O Si Si O Si O O O O Si O Si O O O O Si O Si O O Si Si Si O O O O Si O O Si O O O Si O O O Si O Si O O O O O O O Si Si O O O O O O O Si Si Si O Si O O Si O O O Hf O O O Hf Hf O Hf O O O O O O O O O O Hf O O O Hf O O O Hf O O O O O Hf O O O Hf O Hf O Hf Hf O Hf O O O O O Hf Hf O Hf Hf O O O Hf O Hf Hf O O Hf O O O Hf O Hf Hf Ag O O Ag O Lu O Lu Lu Lu Ag O O O O Lu Ag O Lu O Ag O O Ag", "tags": "000011000110111111111010000111101010110101001101010011001110000000001100122111212212122122211111112122112221221221221211122211112212211221222111111111111111111111111111", "positions_angstrom": [[4.75, 7.036, 8.709], [2.42, 5.132, 5.963], [0.911, 1.338, 6.228], [9.968, 1.146, 5.459], [8.231, 2.042, 11.894], [7.141, 5.439, 9.326], [4.015, 5.354, 6.34], [6.361, 6.863, 8.919], [9.177, 10.267, 5.892], [9.976, 7.333, 9.485], [6.546, 1.246, 13.636], [8.077, 5.046, 8.061], [6.108, 9.88, 15.425], [4.248, 0.522, 10.943], [6.038, 4.436, 9.827], [5.47, 0.686, 14.698], [2.741, 4.313, 10.548], [5.309, 1.817, 15.842], [4.491, 0.707, 9.338], [4.95, 9.589, 11.394], [1.699, 4.848, 9.438], [4.184, 5.686, 7.949], [4.332, 8.069, 11.623], [8.884, 2.545, 8.173], [4.571, 6.675, 5.552], [6.017, 2.934, 6.315], [1.333, 4.062, 6.556], [8.242, 0.808, 10.868], [1.033, 0.716, 18.371], [6.303, 3.805, 12.761], [4.669, 1.903, 11.598], [9.097, 10.41, 7.532], [1.112, 5.636, 16.474], [2.568, 8.235, 5.572], [2.643, 0.357, 11.2], [8.727, 3.839, 7.2], [1.387, 8.978, 9.939], [7.045, 1.048, 9.786], [7.56, 3.459, 6.111], [9.75, 6.157, 10.628], [10.188, 4.301, 6.563], [2.785, 8.333, 12.086], [1.618, 2.688, 5.722], [0.97, 7.788, 8.924], [1.872, 6.44, 9.021], [1.828, 9.48, 11.448], [4.386, 8.223, 7.648], [0.836, 6.224, 17.97], [6.209, 0.022, 7.567], [9.643, 0.849, 9.985], [0.701, 8.116, 7.39], [10.209, 9.089, 5.371], [0.195, 4.887, 10.163], [2.1, 10.308, 17.429], [6.171, 10.5, 5.937], [0.667, 1.459, 7.827], [8.162, 5.778, 10.556], [10.323, 5.673, 15.448], [4.186, 7.355, 10.155], [5.818, 1.536, 5.476], [7.659, 10.104, 5.362], [1.819, 3.884, 8.078], [4.148, 8.184, 6.026], [5.887, 1.155, 8.677], [1.2, 8.951, 6.086], [4.926, 4.071, 5.923], [9.696, 1.158, 8.418], [5.078, 9.391, 5.436], [9.943, 6.787, 12.084], [7.308, 2.611, 13.142], [1.77, 10.483, 6.097], [5.759, 2.565, 7.886], [1.294, 3.993, 16.497], [4.294, 2.51, 24.214], [0.294, 9.514, 22.626], [9.925, 3.706, 19.073], [4.275, 1.022, 20.433], [5.615, 9.156, 17.175], [6.96, 7.76, 23.111], [3.778, 9.963, 17.497], [4.297, 6.008, 24.213], [3.151, 0.76, 24.636], [4.583, 4.473, 16.672], [5.593, 7.758, 24.584], [9.43, 9.43, 19.724], [0.296, 6.012, 22.626], [5.544, 9.512, 22.627], [2.609, 2.876, 18.629], [0.341, 4.26, 24.58], [8.07, 2.51, 22.822], [8.072, 6.01, 22.82], [6.04, 5.758, 16.945], [4.397, 3.864, 20.686], [7.475, 7.828, 17.476], [2.534, 1.43, 16.431], [2.101, 0.59, 14.622], [9.031, 8.716, 14.753], [1.622, 4.111, 21.037], [8.4, 4.26, 24.634], [4.748, 6.033, 20.487], [5.542, 2.511, 22.627], [3.152, 7.761, 24.635], [1.645, 0.835, 20.992], [1.383, 7.839, 20.938], [0.291, 2.509, 22.623], [9.546, 2.509, 24.21], [3.15, 4.261, 24.638], [1.47, 9.757, 15.984], [5.592, 4.259, 24.583], [9.548, 9.509, 24.214], [5.75, 2.506, 18.476], [9.545, 6.009, 24.211], [0.344, 0.761, 24.583], [0.63, 2.636, 17.896], [1.709, 4.26, 23.11], [2.822, 9.511, 22.824], [4.184, 2.678, 17.255], [5.544, 6.01, 22.626], [8.346, 3.162, 14.238], [4.804, 7.379, 17.05], [5.012, 7.034, 12.624], [8.402, 0.762, 24.638], [4.296, 9.51, 24.212], [6.959, 0.76, 23.112], [7.863, 4.86, 17.331], [7.97, 8.198, 19.445], [5.278, 9.705, 20.592], [7.186, 3.984, 20.842], [2.819, 2.511, 22.825], [2.823, 6.009, 22.824], [8.203, 4.764, 19.288], [5.592, 0.762, 24.585], [1.709, 0.759, 23.108], [0.796, 9.634, 20.257], [9.067, 6.459, 19.751], [8.071, 9.51, 22.83], [1.711, 7.76, 23.109], [6.89, 6.263, 15.219], [8.402, 7.757, 24.637], [0.343, 7.761, 24.582], [6.958, 4.26, 23.109], [1.157, 2.163, 13.87], [5.905, 2.42, 20.465], [2.786, 2.562, 20.586], [7.461, 2.658, 16.498], [6.157, 5.805, 19.094], [6.755, 7.969, 20.988], [3.805, 6.693, 14.397], [0.776, 9.807, 12.629], [8.681, 7.023, 15.881], [3.979, 0.344, 14.115], [0.842, 5.892, 20.199], [2.881, 7.336, 18.058], [4.785, 3.931, 11.332], [7.144, 6.004, 13.001], [8.196, 9.817, 11.469], [3.028, 5.875, 19.547], [2.412, 6.461, 16.023], [6.789, 0.706, 21.029], [9.47, 8.725, 12.77], [9.32, 0.104, 15.718], [9.868, 2.082, 16.429], [10.286, 3.458, 14.868], [4.304, 8.037, 20.019], [7.779, 8.725, 9.362], [6.431, 9.677, 18.915], [1.739, 9.027, 18.525], [1.81, 3.001, 12.03]]}, "structure_after_r2SCAN": {"cell_angstrom": [10.5, 10.5, 30.0], "elements": "Si O Si O O Si Si O Si O O O O Si O Si O O O O Si O Si O O Si Si Si O O O O Si O O Si O O O Si O O O Si O Si O O O O O O O Si Si O O O O O O O Si Si Si O Si O O Si O O O Hf O O O Hf Hf O Hf O O O O O O O O O O Hf O O O Hf O O O Hf O O O O O Hf O O O Hf O Hf O Hf Hf O Hf O O O O O Hf Hf O Hf Hf O O O Hf O Hf Hf O O Hf O O O Hf O Hf Hf Ag O O Ag O Lu O Lu Lu Lu Ag O O O O Lu Ag O Lu O Ag O O Ag", "tags": "000011000110111111111010000111101010110101001101010011001110000000001100122111212212122122211111112122112221221221221211122211112212211221222111111111111111111111111111", "positions_angstrom": [[4.75, 7.036, 8.709], [2.42, 5.132, 5.963], [0.911, 1.338, 6.228], [9.968, 1.146, 5.459], [8.298, 2.125, 11.874], [7.147, 5.432, 9.326], [4.015, 5.354, 6.34], [6.361, 6.863, 8.919], [9.177, 10.267, 5.892], [10.031, 7.368, 9.593], [6.74, 1.247, 13.684], [8.077, 5.046, 8.061], [6.198, 9.665, 15.319], [4.25, 0.544, 10.944], [6.036, 4.449, 9.847], [5.687, 0.591, 14.716], [2.769, 4.326, 10.529], [5.646, 1.574, 16.009], [4.488, 0.707, 9.337], [4.937, 9.586, 11.373], [1.706, 4.854, 9.431], [4.184, 5.686, 7.949], [4.276, 8.084, 11.628], [8.884, 2.545, 8.173], [4.571, 6.675, 5.552], [6.017, 2.934, 6.315], [1.333, 4.062, 6.556], [8.242, 0.883, 10.865], [1.356, 0.705, 18.248], [6.374, 3.804, 12.805], [4.716, 1.917, 11.588], [9.097, 10.41, 7.532], [1.269, 5.691, 16.544], [2.568, 8.235, 5.572], [2.652, 0.392, 11.218], [8.727, 3.839, 7.2], [1.518, 9.035, 9.782], [7.036, 1.105, 9.796], [7.56, 3.459, 6.111], [9.767, 6.147, 10.661], [10.188, 4.301, 6.563], [2.726, 8.369, 12.029], [1.618, 2.688, 5.722], [0.97, 7.788, 8.924], [1.875, 6.434, 9.001], [1.795, 9.516, 11.329], [4.386, 8.223, 7.648], [1.023, 6.166, 18.074], [6.209, 0.022, 7.567], [9.631, 0.844, 9.983], [0.701, 8.116, 7.39], [10.209, 9.089, 5.371], [0.21, 4.884, 10.173], [2.25, 10.047, 17.543], [6.171, 10.5, 5.937], [0.667, 1.459, 7.827], [8.173, 5.783, 10.539], [10.516, 5.768, 15.479], [4.198, 7.343, 10.163], [5.818, 1.536, 5.476], [7.659, 10.104, 5.362], [1.819, 3.884, 8.078], [4.148, 8.184, 6.026], [5.887, 1.155, 8.677], [1.2, 8.951, 6.086], [4.926, 4.071, 5.923], [9.696, 1.158, 8.418], [5.078, 9.391, 5.436], [9.896, 6.705, 12.157], [7.431, 2.646, 13.183], [1.77, 10.483, 6.097], [5.759, 2.565, 7.886], [1.443, 4.06, 16.504], [4.548, 2.22, 24.239], [0.547, 9.223, 22.651], [10.213, 3.635, 19.07], [4.539, 0.783, 20.43], [5.743, 9.088, 17.157], [7.213, 7.47, 23.136], [3.92, 9.945, 17.551], [4.55, 5.718, 24.238], [3.404, 0.47, 24.661], [4.878, 4.402, 16.654], [5.846, 7.468, 24.608], [9.615, 9.187, 19.781], [0.549, 5.722, 22.65], [5.798, 9.222, 22.652], [2.921, 2.756, 18.645], [0.594, 3.97, 24.605], [8.323, 2.22, 22.847], [8.326, 5.72, 22.845], [6.296, 5.716, 16.952], [4.644, 3.589, 20.744], [7.651, 7.668, 17.456], [2.906, 1.897, 16.175], [2.389, 0.831, 14.72], [9.222, 8.787, 14.739], [1.852, 3.803, 21.063], [8.654, 3.97, 24.658], [4.96, 5.714, 20.547], [5.795, 2.221, 22.652], [3.406, 7.471, 24.66], [1.901, 0.514, 20.998], [1.605, 7.533, 20.953], [0.544, 2.219, 22.648], [9.799, 2.219, 24.235], [3.403, 3.97, 24.663], [1.776, 9.886, 15.982], [5.845, 3.969, 24.608], [9.802, 9.219, 24.239], [6.124, 2.416, 18.532], [9.798, 5.719, 24.236], [0.597, 0.471, 24.608], [0.956, 2.632, 17.847], [1.962, 3.97, 23.135], [3.076, 9.221, 22.848], [4.513, 2.637, 17.294], [5.798, 5.719, 22.651], [8.482, 3.222, 14.251], [4.98, 7.312, 17.15], [4.978, 7.075, 12.644], [8.656, 0.472, 24.663], [4.55, 9.22, 24.237], [7.212, 0.47, 23.137], [8.065, 4.735, 17.295], [8.149, 7.971, 19.445], [5.498, 9.451, 20.635], [7.444, 3.744, 20.87], [3.073, 2.221, 22.85], [3.076, 5.719, 22.848], [8.373, 4.544, 19.254], [5.846, 0.472, 24.61], [1.962, 0.469, 23.133], [0.941, 9.318, 20.436], [9.209, 6.227, 19.769], [8.324, 9.22, 22.854], [1.964, 7.47, 23.134], [7.042, 6.26, 15.182], [8.655, 7.467, 24.662], [0.596, 7.471, 24.606], [7.212, 3.97, 23.134], [1.251, 2.22, 13.828], [6.178, 2.165, 20.505], [3.026, 2.275, 20.588], [7.796, 2.361, 16.63], [6.357, 5.614, 19.117], [6.989, 7.742, 21.008], [3.865, 6.78, 14.479], [0.58, 9.796, 12.306], [8.84, 7.066, 15.8], [4.196, 0.42, 14.072], [0.984, 5.561, 20.242], [3.113, 7.157, 18.28], [4.816, 3.956, 11.406], [7.148, 6.034, 12.98], [8.087, 9.919, 11.534], [3.239, 5.575, 19.62], [2.582, 6.526, 16.141], [7.031, 0.426, 21.055], [9.403, 8.708, 12.706], [9.578, 0.149, 15.649], [10.155, 2.073, 16.4], [10.428, 3.53, 14.868], [4.491, 7.777, 20.102], [7.167, 8.608, 10.09], [6.586, 9.449, 18.921], [1.842, 8.845, 18.582], [1.821, 3.048, 12.0]]}, "run_times": ["melt and quench of 2 cells with the learned potential PET-MAD, 64 runs (168 atoms): 2,308 to 5,326 s each on 4 vCPUs (AMD EPYC, Intel Xeon).", "r²SCAN relaxation, 125 runs (168 atoms): 147 to 1,434 s each on 16 vCPUs (AMD EPYC, Intel Xeon).", "HSE06 single point, 4 runs (168 atoms): 546 to 1,213 s each on 16 vCPUs (AMD EPYC, Intel Xeon)."]}